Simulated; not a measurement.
{"formula": "Sc2O3", "space_group": "Ia-3", "property": "point defect", "of": {"defect": "interstitial Sc"}, "method": {"name": "HSE06 supercell at one k-point, with the atoms relaxed from where r²SCAN left them after a search in PBEsol, and corrected for its size, with r²SCAN's changes of energy in a larger supercell of 160 atoms", "program": "VASP 6.6.1, with our DFT code for the band gap and the permittivities, and pydefect 0.10.1 for the correction", "known_error": "This sort of defect wasn't checked systematically, but donors' levels deeper than 0.1 eV were 0.3 eV from measured ones on average, and anion vacancies' 0.5 eV; those tests had no larger supercell and no relaxation in the hybrid."}, "notes": ["Where Sc has a partly filled d or f shell, its levels are less sure, since its starting structures and spins are r²SCAN's, and a hybrid too can misplace such a shell.", "Each charge's spin was chosen in PBEsol, at a k-point that splits degenerate levels, so a higher one may be the true one. Only its likeliest places were calculated, so a lower one may have been missed. Only the nearest neighbours are listed, so longer bonds may be left out.", "The remaining notes are on the crystal's structure and ground state.", "The gap in r²SCAN is typically 20 to 30% too narrow, by our tests."], "caution": "Some of these results are doubtful; see the notes after them.", "values": {"host_band_gap_eV": 5.72, "stable_charges": [3, 2, 1, 0, -1], "transition_levels": [{"charges": "+3/+2", "above_valence_band_eV": 4.01, "below_conduction_band_eV": 1.7}, {"charges": "+2/+1", "above_valence_band_eV": 4.86, "below_conduction_band_eV": 0.85}, {"charges": "+1/0", "above_valence_band_eV": 5.24, "below_conduction_band_eV": 0.47}, {"charges": "0/-1", "above_valence_band_eV": 5.61, "below_conduction_band_eV": 0.11}], "capture_of_a_carrier": {"charge_before": 2, "captures": "hole", "zero_phonon_line_eV": 4.01, "relaxation_energy_eV": 0.95, "mean_phonon_energy_meV": 68, "huang_rhys_factor": 13.9, "classical_barrier_to_nonradiative_capture_eV": 2.47, "emission_peak_if_radiative_eV": 3.06, "emission_width_at_300_K_eV": 0.64}}, "structure": {"cell": {"a": 9.836}, "sites": [["Sc", "8a", 0, 0, 0], ["Sc", "24d", 0.2859, 0, 0.25], ["O", "48e", 0.0955, 0.1415, 0.6312]], "relaxed_in": "r²SCAN", "starting_structure": "a measured one from the Crystallography Open Database"}, "ground_state": {"method": "r²SCAN", "program": "our DFT code", "energy_above_hull_meV_per_atom": 0, "magnetic_order": "none"}, "notes_on_the_results": {"notes": ["Charges from +3 to −1 were calculated, in a supercell of 80 atoms whose images lie 9.8 Å apart. There, at one mean-value k-point, away from Γ, VASP relaxed 18 defect structures with PBEsol, and then, with r²SCAN, the best at each charge that the defect held. A relaxation stops, often at its first step in the second functional, once it is predicted to gain under 4 meV more in the first or 8 meV in the second, and that gain is counted. One that runs out of steps may have up to 50 meV left. The size correction (after Kumagai and Oba) uses a static permittivity of 15.6.", "VASP then relaxed the perfect cell and five of the defect's structures in HSE06, on the same lattice. The perfect cell's atoms moved by up to 0.01 Å, which gained 0.01 eV, and the defect's structures were given the same moves beforehand. The valence-band top is the perfect cell's highest level, moved by r²SCAN's step from its k-point to the true top. The gap of 5.72 eV is HSE06's by our DFT code on r²SCAN's structure, plus the 0.02 eV by which relaxing widened it at the cell's k-point.", "With r²SCAN, VASP also relaxed the states that are stable or nearly so in a larger supercell, of 160 atoms whose images lie 13.9 Å apart, and corrected them likewise. That changed their energies by −0.04 eV at +3, 0.00 eV at +2, +0.04 eV at +1, −0.01 eV at 0 and +0.02 eV at −1. HSE06 wasn't run in that cell, and its energies at those charges are given the same changes.", "As the Fermi level rises through the gap, the defect's charge goes from +3 to +2, then +1, then 0, then −1. (+3/+2) lies 4.01 eV above the valence-band top and 1.70 eV below the conduction-band bottom. (+2/+1) lies 4.86 eV above the valence-band top and 0.85 eV below the conduction-band bottom. (+1/0) lies 5.24 eV above the valence-band top and 0.47 eV below the conduction-band bottom. (0/−1) lies 5.61 eV above the valence-band top and 0.11 eV below the conduction-band bottom.", "Counting from the valence-band top, the study from r²SCAN's energies, in HSE06's gap of 5.70 eV on r²SCAN's structure, has (+3/+2) at 3.80 eV; (+2/+1) at 4.61 eV; (+1/0) at 4.90 eV; (0/−1) at 5.21 eV.", "At a charge of +3, it has 6 O at 2.05 to 2.15 Å. At a charge of +2, with one unpaired electron and 88% of the atoms' spin on two Sc, it has 6 O at 2.07 to 2.22 Å. At a charge of +1, it has 6 O at 2.06 to 2.26 Å, and one Sc atom has moved 0.7 Å away from it. At a charge of 0, with one unpaired electron and 36% of the atoms' spin on one Sc, it has 6 O at 2.18 Å and 4 Sc at 2.64 Å. At a charge of −1, it has 6 O at 2.18 Å and 6 Sc at 2.63 Å.", "The defect's own relaxation in HSE06 gained 0.01 eV at +3, 0.01 eV at +2, 0.02 eV at +1, 0.01 eV at 0 and 0.02 eV at −1.", "At a charge of +2 the defect can capture a hole from the valence-band top, which frees 4.01 eV. The atoms then move, by 1.5 amu^½ Å in mass-weighted distance, and give 0.95 eV to phonons, so the emission peaks at 3.06 eV. Of that relaxation, 0.35 eV is the correction for the cell's size, mostly for the ions' polarisation beyond it. The motion and its forces are only those within the cell. By the forces that set off that motion, the phonons' mean energy is 68 meV, and so the Huang–Rhys factor is 14. That makes the band 0.60 eV wide at half its height in the cold, and 0.64 eV at 300 K. The two states' parabolas cross 2.5 eV up, which is the classical barrier to capture without light. Any error in HSE06's gap passes into these energies. Stiff modes rule the phonons' mean energy, so the Huang–Rhys factor is a lower bound. In our one test, HSE06 put the emission of C in GaN 0.6 eV too low.", "The level (0/−1) lies so near the conduction-band bottom that the charge −1 may not be stable. HSE06 often makes so wide a gap too narrow, by a few tenths of an eV or, in the widest, by over 2 eV, so levels may lie further from one edge or both than is given, and one just inside the true gap may be missed.", "The remaining notes are on the crystal's structure and ground state.", "Only estimates put some other structures of this formula higher, so one may still be lower. They rest partly on a stored DFT result in ABINIT's r²SCAN, shifted by a fit to the scale of our DFT code's r²SCAN, and partly on a structure that a learned potential relaxed, and DFT didn't."]}, "run_times": {"this_property": ["Our DFT code, r²SCAN single point (40 atoms, 3×3×3 k-mesh): 9 s on 4 vCPUs (AMD EPYC).", "Our DFT code, HSE06 single point with band energies (40 atoms, 3×3×3 k-mesh, bands at 3 k-points): 2.1 min on 16 vCPUs (AMD EPYC).", "Our DFT code, r²SCAN single point with band energies (40 atoms, 4×4×4 k-mesh, bands at 4 k-points): 6 s on 16 vCPUs (AMD EPYC).", "Our DFT code, r²SCAN DFPT Γ-point phonons, permittivity and Born charges with their ground state (40 atoms, 3×3×3 k-mesh, further k-points of its own for the field's response): 77 s on 16 vCPUs (AMD EPYC).", "pydefect, finite-size charge corrections, 29 runs: 2 to 3 s each on 4 vCPUs, summing to 67 s.", "Its runs, timed or not, include those on the perfect crystal, and the semilocal search for the defect's structures."]}}